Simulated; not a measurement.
{"formula": "InPO4", "space_group": "Cmcm", "property": "lattice thermal conductivity", "of": {"temperature_K": 600}, "method": {"name": "the phonons' Boltzmann equation with three-phonon, four-phonon and isotope scattering, and wave-like tunnelling between branches, on forces from r²SCAN", "program": "The DFT code, phono3py 4.13 and FourPhonon 1.3, with our own scripts for the force constants", "known_error": "In our test of r²SCAN near 300 K on 44 crystals that are bonded in three dimensions, it lay typically 13% above single crystals' measured values and 50% above polycrystals', and one in ten was off by a factor of 2."}, "notes": ["The conductivity is a mean over directions, for the perfect lattice as it is at 0 K, whether or not that survives to this temperature.", "The force constants were fitted to the forces in 118 randomly displaced supercells, with Born charges found by perturbation theory with r²SCAN.", "The strongest bonds set the cubic forces' share, which says little of a loosely held atom.", "The carriers' medians are weighted by the heat that each mode carries, and that of the free path needn't be the product of the other two. These medians follow whichever modes still carry the heat, so more scattering can raise them.", "Branches are counted from the lowest at each wavevector.", "The phonons' mesh has 630 wavevectors, and a listed mode's share of the heat is that of all its equivalent wavevectors together. The modes nearest Γ also stand for the longer waves that the mesh misses, so their shares, and those of the lowest frequencies, depend on the mesh.", "Tunnelling between branches is in the conductivity, and is left out of the shares of the heat and of the medians.", "The grains' walls are taken to scatter every phonon. The values by axis within one grain have the bulk crystal's tunnelling.", "Wavevectors q are in the reciprocal axes of the conventional cell. After ≡ comes the shortest equivalent one.", "The remaining notes are on the crystal's structure and ground state.", "The gap in r²SCAN is typically 20 to 30% too narrow, by our tests."], "values": {"conductivity_W_per_m_K": 5.0, "conductivity_by_axis_W_per_m_K": {"a": 6.6, "b": 3.8, "c": 4.6}, "isotopically_pure_conductivity_W_per_m_K": 5.0, "conductivity_in_100_nm_grains_W_per_m_K": 3.6, "conductivity_by_axis_within_one_100_nm_grain_W_per_m_K": {"a": 4.8, "b": 2.5, "c": 3.4}, "frequency_below_which_heat_is_carried_in_100_nm_grains_cm-1": {"50%": 83, "90%": 245}, "percent_of_heat_by_the_lowest_three_branches_in_100_nm_grains": 62, "lattice_thermal_diffusivity_mm2_per_s": 1.7, "isochoric_heat_capacity_MJ_per_m3_K": 2.96, "heat_carriers": {"median_free_path_nm": 22, "median_speed_km_per_s": 3.2, "median_lifetime_ps": 6.1, "percent_of_heat_capacity_that_carries_half_the_heat": 0.72}, "frequency_below_which_heat_is_carried_cm-1": {"50%": 65, "90%": 194}, "percent_of_heat_by_frequency_cm-1": {"0 to 50": 33, "50 to 100": 38, "100 to 150": 14, "150 to 200": 5, "200 to 250": 3, "250 to 300": 2, "300 to 350": 1, "over 350": 5}, "percent_of_heat_by_branch": {"1": 25, "2": 23, "3": 24, "4": 7, "5": 5, "6": 3, "7 to 36": 13}, "modes_that_carry_the_most_heat": [{"branch": 3, "at": "q = (0, 1/5, 0)", "equivalent_wavevectors": 2, "frequency_cm-1": 44, "speed_km_per_s": 5.2, "lifetime_ps": 30, "percent_of_heat": 3.4}, {"branch": 3, "at": "q = (1/9, 1/5, 0)", "equivalent_wavevectors": 4, "frequency_cm-1": 64, "speed_km_per_s": 6.2, "lifetime_ps": 14, "percent_of_heat": 3.4}, {"branch": 3, "at": "q = (1/9, 0, 0)", "equivalent_wavevectors": 2, "frequency_cm-1": 51, "speed_km_per_s": 7.1, "lifetime_ps": 20, "percent_of_heat": 3.3}, {"branch": 2, "at": "q = (1/9, 0, 1/7)", "equivalent_wavevectors": 4, "frequency_cm-1": 34, "speed_km_per_s": 3.4, "lifetime_ps": 48, "percent_of_heat": 3.2}, {"branch": 1, "at": "q = (1/9, 0, 0)", "equivalent_wavevectors": 2, "frequency_cm-1": 21, "speed_km_per_s": 3.1, "lifetime_ps": 92, "percent_of_heat": 2.8}, {"branch": 3, "at": "q = (0, 0, 1/7)", "equivalent_wavevectors": 2, "frequency_cm-1": 41, "speed_km_per_s": 5.8, "lifetime_ps": 25, "percent_of_heat": 2.7}, {"branch": 1, "at": "q = (1/9, 1/5, 0)", "equivalent_wavevectors": 4, "frequency_cm-1": 37, "speed_km_per_s": 3.3, "lifetime_ps": 37, "percent_of_heat": 2.5}, {"branch": 2, "at": "q = (1/9, 1/5, 1/7)", "equivalent_wavevectors": 8, "frequency_cm-1": 45, "speed_km_per_s": 3.3, "lifetime_ps": 20, "percent_of_heat": 2.4}], "heat_capacity_weighted_anharmonic_linewidth_percent_of_frequency": 3.6, "cubic_forces_at_classical_thermal_displacements_percent_of_harmonic": 17, "four_phonon_percent_of_heat_carrying_phonons_scattering": 12, "tunnelling_percent_of_conductivity": 7}, "structure": {"cell": {"a": 5.334, "b": 8.029, "c": 6.813}, "sites": [["In", "4a", 0, 0, 0], ["P", "4c", 0, 0.3528, 0.25], ["O", "8f", 0, 0.2537, 0.0609], ["O", "8g", 0.239, 0.4666, 0.25]], "relaxed_in": "r²SCAN", "starting_structure": "a measured one from the Crystallography Open Database"}, "ground_state": {"method": "r²SCAN", "program": "dft", "energy_above_hull_meV_per_atom": 0, "magnetic_order": "none"}, "notes_on_the_results": {"notes": ["The conductivity would be 13% higher without four-phonon scattering, and unchanged in the relaxation-time approximation.", "Our own correction for the longest sound waves, which phono3py's mesh samples poorly, gives 14% of the conductivity.", "Tunnelling isn't calculated again for the mean values without four-phonon scattering, with one isotope of each element and in grains, but is held at 0.36 W/(m K).", "By the fitted force constants, the lowest optical mode at Γ is 91 cm⁻¹, moving the atoms mostly along a, with 91% of its kinetic energy on In; and the lowest mode of the waves that double the cell, at the zone-boundary point q = (1, 0, 0) ≡ (0, 1, 0), is 62 cm⁻¹, with 80% of its kinetic energy on In and 16% on O.", "A separate calculation of its harmonic spectrum, by frozen waves, found no imaginary mode at its own wavevectors."]}, "run_times": {"this_property": ["Drawing of randomly displaced supercells: 2 s on 4 vCPUs (AMD EPYC).", "r²SCAN single point, 110 runs: from 9 s (36 atoms, 6 k-points) to 23 s (60 atoms, 6 k-points) on 4 vCPUs (AMD EPYC), summing to 29 min.", "r²SCAN single point, 12 runs: from 8 s to 19 s (both of those: 48 atoms, 12 k-points) on 16 vCPUs, summing to 2.2 min.", "r²SCAN DFPT permittivity and Born charges with their ground state (12 atoms, 60 k-points, further k-points of its own for the field's response): 13 s on 16 vCPUs (AMD EPYC).", "phono3py and FourPhonon, phonon Boltzmann transport with three-phonon scattering and randomly sampled four-phonon processes, after a fit of force constants to given forces (12 atoms, 630 three-phonon q-points): 3.7 min on 16 vCPUs (AMD EPYC).", "Together these used 3.5 vCPU-hours."]}}